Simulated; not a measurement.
{"formula": "C6H18Cl4CoN2", "space_group": "P-1", "property": "band gap", "method": {"name": "HSE06, without phonons or spin–orbit coupling", "program": "dft", "known_error": "In our tests on 44 magnetic insulators of 3d metals, HSE06 missed the measured gap, mostly an edge of absorption, by 0.7 eV on average, and was usually too wide."}, "notes": ["Excitations within a partly filled d shell can absorb light far below this gap.", "Coordinates of k are in the reciprocal axes of the conventional cell.", "The remaining notes are on the crystal's structure and ground state.", "r²SCAN+rVV10 can choose the wrong magnetic order, or give one to a crystal that really has none."], "caution": "The crystal's structure or ground state is in some doubt; see the notes after the results.", "structure": {"cell": {"a": 7.214, "b": 9.714, "c": 9.579, "alpha": 77.96, "beta": 92.63, "gamma": 91.63}, "sites": [["N", "2i", 0.2271, 0.1222, 0.1005], ["N", "2i", 0.2903, 0.7773, 0.4917], ["H", "2i", 0.0376, 0.361, 0.4557], ["H", "2i", 0.0619, 0.528, 0.3456], ["H", "2i", 0.113, 0.1257, 0.1606], ["H", "2i", 0.1861, 0.7984, 0.4133], ["H", "2i", 0.1523, 0.3957, 0.0968], ["H", "2i", 0.2308, 0.5631, 0.721], ["H", "2i", 0.1773, 0.1282, -0.0029], ["H", "2i", 0.2449, 0.8018, 0.5844], ["H", "2i", 0.2323, 0.3796, 0.9301], ["H", "2i", 0.2728, 0.4245, 0.6355], ["H", "2i", 0.2905, 0.0265, 0.1352], ["H", "2i", 0.3996, 0.8439, 0.458], ["H", "2i", 0.3517, 0.6006, 0.4121], ["H", "2i", 0.3416, 0.601, 0.0053], ["H", "2i", 0.3982, 0.2334, 0.2212], ["H", "2i", 0.4902, 0.6252, 0.5621], ["H", "2i", 0.4601, 0.5028, 0.155], ["H", "2i", 0.483, 0.2195, 0.0545], ["Co", "2i", 0.234, 0.0656, 0.7067], ["C", "2i", 0.0166, 0.5319, 0.5659], ["C", "2i", 0.2201, 0.5318, 0.6176], ["C", "2i", 0.2769, 0.3807, 0.0408], ["C", "2i", 0.3483, 0.6275, 0.517], ["C", "2i", 0.3609, 0.2402, 0.1085], ["C", "2i", 0.4147, 0.5024, 0.044], ["Cl", "2i", -0.0001, 0.8208, 0.2185], ["Cl", "2i", 0.1777, 0.8333, 0.793], ["Cl", "2i", 0.262, 0.1118, 0.4688], ["Cl", "2i", 0.4969, 0.1412, 0.8042]], "relaxed_in": "r²SCAN+rVV10", "starting_structure": "a measured one from the Crystallography Open Database"}, "values": {"band_gap_eV": 4.77, "gap_type": "direct", "valence_top_at": "zone-boundary point k = (0.5, −0.5, 0)", "conduction_bottom_at": "zone-boundary point k = (0.5, −0.5, 0)", "least_direct_gap_eV": 4.77}, "ground_state": {"method": "r²SCAN+rVV10", "program": "dft", "energy_above_hull_meV_per_atom": 49, "band_gap_eV": 2.21, "magnetic_order": "ferromagnetic", "kind_of_order_is_decided_in_this_method": false}, "notes_on_the_results": {"notes": ["Both edges belong to the minority spin.", "The valence bands are as high at the zone-boundary point k = (0.5, 0, 0), to within 0.01 eV.", "The remaining notes are on the crystal's structure and ground state.", "Its volume ends 6% smaller than in the measured structure from which it began. The calculation leaves out thermal and zero-point expansion.", "The magnetic order is undecided, since the lowest states are too close to rank with confidence."]}, "run_times": {"this_property": ["HSE06 single point with band energies (62 atoms, 12 k-points, bands at 7 k-points, spin-polarised): 89 s on 32 vCPUs (Intel Xeon)."]}}